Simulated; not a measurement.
{"formula": "Er3CuGeS7", "space_group": "P6_3", "property": "electronic permittivity and Born charges", "method": {"name": "HSE06 perturbation theory, with the ions held, on the structure from r²SCAN", "program": "our DFT code", "known_error": "In our tests of HSE06 on 19 crystals without moments, the electronic permittivity was typically 2% from the measured one, and at worst 35% too low, but no tested crystal had 4f in the core."}, "notes": ["The indices and the reflectance, at normal incidence, hold well below the gap and above the vibrations, and the polarisability is by Clausius and Mossotti's relation. A single permittivity is a mean over directions, and the single index and the reflectance follow from the mean electronic permittivity. The principal indices are listed lowest first, and the birefringence is their spread.", "Tensors have x along a and y in the plane of a and b, and a Born tensor is that of the atom at its site's listed position, with a row for each direction of the field. An element's sites are numbered in the structure's order.", "The structure's stability wasn't tested in HSE06.", "The remaining notes are on the crystal's structure and ground state.", "Er is calculated as trivalent, with its 4f electrons held in the core, so their moment and levels are left out. Its PAW file is pslibrary's, regenerated with an added f projector that was set by agreement with VASP.", "r²SCAN puts Cu's and Ag's filled d levels too high, so such a compound's gap is typically 0.6 to 1.1 eV too narrow, and can close."], "caution": "Some of these results are doubtful; see the notes after them.", "values": {"electronic_permittivity": 6.69, "refractive_index": 2.59, "principal_refractive_indices": [2.571, 2.593, 2.593], "birefringence": 0.021, "reflectance_below_the_gap": 0.196, "electronic_polarisability_Å3_per_formula_unit": 37.5, "electronic_permittivity_tensor": [[6.72, 0, 0], [0, 6.72, 0], [0, 0, 6.61]], "born_charges_e": [{"site": "Er", "mean": 3.98, "tensor": [[3.43, -0.11, 0.28], [0.01, 4.75, 0.45], [0.15, -0.07, 3.76]]}, {"site": "Cu", "mean": 0.32, "tensor": [[0.28, -0.03, 0], [0.03, 0.28, 0], [0, 0, 0.4]]}, {"site": "Ge", "mean": 2.95, "tensor": [[2.79, 0.15, 0], [-0.15, 2.79, 0], [0, 0, 3.27]]}, {"site": "S1", "mean": -2.13, "tensor": [[-1.96, -0.06, 0], [0.06, -1.96, 0], [0, 0, -2.47]]}, {"site": "S2", "mean": -2.08, "tensor": [[-2.37, 0.13, 0.11], [0.18, -2.1, -0.11], [0.3, -0.08, -1.78]]}, {"site": "S3", "mean": -2.28, "tensor": [[-2.81, -0.07, 0.12], [-0.2, -1.64, -0.28], [0.06, -0.22, -2.38]]}]}, "structure": {"cell": {"a": 9.706, "c": 5.886}, "sites": [["Er", "6c", 0.1407, 0.3593, 0], ["Cu", "2a", 0, 0, 0.086], ["Ge", "2b", "1/3", "2/3", 0.4199], ["S", "2b", "1/3", "2/3", 0.7938], ["S", "6c", 0.0961, 0.5735, 0.2586], ["S", "6c", 0.1068, 0.2609, 0.5589]], "relaxed_in": "r²SCAN", "starting_structure": "a calculated one from the Materials Project"}, "ground_state": {"method": "r²SCAN", "program": "our DFT code", "energy_above_hull_meV_per_atom": 0, "magnetic_order_without_4f_moments": "none"}, "notes_on_the_results": {"notes": ["The field's k-mesh was a little too coarse. So HSE06's response is corrected by two thirds of the change that r²SCAN shows from that mesh to a converged one, since HSE06's electronic permittivity changed by about that share in our tests. Uncorrected, the mean electronic permittivity is 6.55."]}, "run_times": {"this_property": ["Our DFT code, HSE06 single point (24 atoms, 12 k-points): 54 s on 16 vCPUs (AMD EPYC).", "Our DFT code, HSE06 DFPT permittivity and Born charges with their ground state (24 atoms, 12 k-points): 12 min on 32 vCPUs (Intel Xeon).", "Our DFT code, r²SCAN DFPT permittivity and Born charges with their ground state, 2 runs (24 atoms): 77 s (12 k-points) and 8.0 min (45 k-points, 288-point k-mesh for the field's response in a reduced basis) on 16 vCPUs (AMD EPYC).", "Together these used 8.9 vCPU-hours."]}}